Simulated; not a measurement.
{"formula": "Cs2IrCl4F2", "space_group": "C2/m", "property": "band gap", "method": {"name": "HSE06, without phonons or spin–orbit coupling", "program": "The DFT code (and the DFT code for the ground state's spin–orbit coupling)", "known_error": "In our one test on a magnet of a 4d or 5d metal HSE06's gap was about 2 eV wider than the measured one, and in 44 magnetic insulators of 3d metals it missed by 0.7 eV on average."}, "notes": ["Whether the gap is direct is judged in the zone of the magnetic cell, which is twice as large as the crystal's primitive cell and folds its bands.", "Spin–orbit coupling, which is left out, may change this gap.", "An atomic sphere holds only a third to three quarters of a 4d or 5d ion's spin.", "The remaining notes are on the crystal's structure and ground state.", "r²SCAN+rVV10 can choose the wrong magnetic order, or give one to a crystal that really has none."], "structure": {"cell": {"a": 11.697, "b": 6.924, "c": 5.804, "beta": 100.75}, "sites": [["Cs", "4i", 0.3298, 0, 0.6679], ["Ir", "2a", 0, 0, 0], ["Cl", "8j", 0.0893, 0.2382, 0.8124], ["F", "4i", 0.134, 0, 0.2539]], "relaxed_in": "r²SCAN+rVV10", "starting_structure": "a calculated one from the Alexandria database"}, "values": {"band_gap_eV": 1.67, "gap_type": "indirect", "least_direct_gap_eV": 1.76, "band_gap_with_spin_orbit_eV": null, "sizes_of_the_largest_moments_within_atomic_spheres_μB": {"Ir": 0.52}}, "ground_state": {"method": "r²SCAN+rVV10", "program": "The DFT code, and the DFT code for spin–orbit coupling, in r²SCAN's locally collinear form", "energy_above_hull_meV_per_atom": 40, "band_gap_eV": 0.35, "band_gap_with_spin_orbit_eV": 0.64, "magnetic_order": "antiferromagnetic"}, "notes_on_the_results": {"notes": ["HSE06 with spin–orbit coupling isn't set up here for magnets. The change that the coupling makes in r²SCAN+rVV10 would leave a gap of 1.96 eV, but what it does to this partly filled shell there needn't hold in HSE06.", "The remaining notes are on the crystal's structure and ground state.", "In a run with spin–orbit coupling, the spin density nearly cancels within each atom and over the cell, but it doesn't vanish. The magnetic orders were compared without the coupling, which can change which is lowest.", "The two runs' gaps are 0.66 eV with the coupling and 0.38 eV without it, and the gap that is given adds that change to the ground state's own.", "With spin–orbit coupling, Ir's spin density can point many ways within each atom, and r²SCAN has no unique form for that. The run with it takes the locally collinear form, which follows the spin's direction at each point. The gap and Ir's spin can depend strongly on that choice, and on the code. The projected form, which is the DFT code's default and takes only the spin along one axis, tends to give narrower gaps, and the multicollinear form wider ones. None is known to be the most accurate."]}, "run_times": {"this_property": ["HSE06 single point with band energies (18 atoms, 18 k-points, bands at 7 k-points, spin-polarised): 1.7 min on 16 vCPUs (Intel Xeon)."]}}